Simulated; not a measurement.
{"formula": "Au2PdGa", "space_group": "P4/mmm", "property": "Mössbauer parameters", "of": {"nucleus": "197Au"}, "method": {"name": "r²SCAN", "program": "dft", "known_error": "Those of linear gold(I) were 11 to 38% too small, and those of square-planar gold(III) up to 1.9 mm/s off, most of all where the measured one is near zero."}, "notes": ["Spin–orbit coupling is left out, which can move the gradients at and beside Au. In our tests it moved some heavy elements' by next to nothing, and Bi's in Bi₂Se₃ by over half."], "values": {"sites": {"Au": {"isomer_shift_mm_per_s": null, "quadrupole_splitting_mm_per_s": -1.62, "Vzz_1e21_V_per_m2": -15.3, "asymmetry": 0.05, "Vzz_axis": "at right angles to c"}}}, "structure": {"cell": {"a": 4.023, "c": 3.993}, "sites": [["Au", "2e", 0, 0.5, 0.5], ["Pd", "1a", 0, 0, 0], ["Ga", "1c", 0.5, 0.5, 0]], "relaxed_in": "r²SCAN", "starting_structure": "a calculated one from the Alexandria database"}, "ground_state": {"method": "r²SCAN", "program": "dft", "energy_above_hull_meV_per_atom": 98, "magnetic_order": "none"}, "notes_on_the_results": {"notes": ["The parameters are for atoms at rest. Velocities are for the γ ray of 77.3 keV. The splitting has the sign of eQVzz, for the ground level's tabulated quadrupole moment Q of +547 mb (Stone, IAEA, INDC(NDS)-0833, 2021).", "At Au the isomer shift comes out as +0.62 mm/s.", "By Löwdin's projections in the DFT code, Au's d orbitals hold 9.67 electrons, and dxy + dx²−y² − (dxz + dyz)/2 − dz² is −0.03, with z along the axis of Vzz. These counts move charge from anions to cations, so they compare only between sites with like neighbours, and to about 0.03 electron. A positive imbalance makes Vzz more positive, but uneven p orbitals, which aren't counted, often outweigh it.", "The isomer shift is against a source in Pt, from the density at the nucleus by a straight line that is fitted to the measured shifts of 12 sites. It misses those by nearly a fifth of their range, so the shift isn't given as a value.", "The remaining notes are on the crystal's structure and ground state.", "Another structure of this formula, one from Alexandria in space group Fmmm, lies 50 meV per atom below the crystal."]}, "run_times": {"this_property": ["r²SCAN single point with electric field gradients (4 atoms, 14,896 k-points): 47 s on 4 vCPUs (Intel Xeon).", "r²SCAN single point with electric field gradients on a coarser k-mesh as a check (4 atoms, 6,000 k-points): 40 s on 4 vCPUs (Intel Xeon).", "r²SCAN single point (4 atoms, 3,168 k-points): 33 s on 4 vCPUs (Intel Xeon).", "Together these used 8.0 vCPU-minutes."]}}